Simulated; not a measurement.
{"formula": "Y2Rh4ZnGe3", "space_group": "P-4m2", "property": "orbital make-up of the electronic states", "method": {"name": "r²SCAN, with Löwdin's projections of the states", "program": "our DFT code", "known_error": "In our tests on 61 crystals, our DFT code and VASP agreed within 0.05 eV on a centre and 1 point on a share nine times in ten, but another choice of orbitals often changes a share by 10 to 60% of itself, and typically moves a centre by 0.1 eV, or by 0.3 for an early metal's d and 0.7 for a metal's p."}, "notes": ["Our DFT code projects the states on free atoms' orbitals, made orthogonal by Löwdin's method, and our own script averages over energy, so counts and shares are approximate.", "A shell's centre is the mean energy of the middle 80% of its filled states, over all its element's atoms, and its marks are the means around their 10% and 90% points. Its count includes its share of the bonds, so a formally empty shell has one too.", "In our tests against measurement (in arXiv:1505.05245 and arXiv:2007.11150), r²SCAN put the d states of Zn and Cd 1.6 to 3.2 eV too high.", "Energies are from the Fermi level, and states are counted down to −12 eV, or −17 for Y 4d, Zn 3d, Ge 4s and Ge 4p. A shell may have gaps between its marks, so its centre is a mean and needn't be a level. Weight in a distant band can pull a mark far out, and the centre too.", "Densities of states are of both spins, and are converged to about 5%, except beside narrow peaks and in dips. Those at the Fermi level are averaged over about 0.1 eV, so beside a steep edge they take in its tail.", "The rest of the states lies in shells that aren't named, such as most elements' outer s, or in no orbital, as between the atoms. Most metals' empty p shells aren't projected on, so their neighbours' counts and shares take in part of that weight.", "The d shell of Y is wide enough to take in part of the neighbours' states, so its weight in the filled states and at the Fermi level can be too high."], "structure": {"cell": {"a": 4.141, "c": 10.166}, "sites": [["Y", "2g", 0, 0.5, 0.2519], ["Rh", "1a", 0, 0, 0], ["Rh", "1b", 0.5, 0.5, 0], ["Rh", "2g", 0, 0.5, 0.6338], ["Zn", "1c", 0.5, 0.5, 0.5], ["Ge", "1d", 0, 0, 0.5], ["Ge", "2g", 0, 0.5, 0.8695]], "relaxed_in": "r²SCAN", "starting_structure": "a calculated one from the Alexandria database"}, "values": {"filled_shells": {"Y 4d": {"electrons_per_atom": 1.9, "centre_eV": -2.71, "lower_mark_eV": -7.4, "upper_mark_eV": -0.3}, "Rh 4d": {"electrons_per_atom": 8.5, "centre_eV": -2.88, "lower_mark_eV": -4.9, "upper_mark_eV": -1.4}, "Zn 3d": {"electrons_per_atom": 9.9, "centre_eV": -7.48, "lower_mark_eV": -7.6, "upper_mark_eV": -7.0}, "Ge 4s": {"electrons_per_atom": 1.4, "centre_eV": -9.52, "lower_mark_eV": -10.4, "upper_mark_eV": -5.0}, "Ge 4p": {"electrons_per_atom": 2.9, "centre_eV": -3.74, "lower_mark_eV": -5.7, "upper_mark_eV": -0.8}}, "states_at_the_fermi_level_per_eV_per_atom": 0.64, "mean_states_per_eV_per_atom_in_ranges_from_the_fermi_level": {"−1.5 to 0 eV": 0.47, "−0.3 to 0 eV": 0.5, "0 to 0.3 eV": 0.65, "0 to 1.5 eV": 0.51}, "shares_at_the_fermi_level_percent": {"Rh 4d": 32, "Y 4d": 28, "Ge 4p": 25, "Ge 4s": 2, "the rest": 11}, "states_at_the_fermi_level_per_eV_per_atom_of_its_element": {"Y 4d": 0.91, "Rh 4d": 0.52, "Zn 3d": 0.02, "Ge 4s": 0.052, "Ge 4p": 0.54}}, "ground_state": {"method": "r²SCAN", "program": "our DFT code", "energy_above_hull_meV_per_atom": 35, "magnetic_order": "none"}, "notes_on_the_results": {"notes": ["Within 1.5 eV of the Fermi level the density of states, per eV and atom and averaged over about 0.1 eV, is highest (0.74) at +0.10 eV. Within 1.5 eV of the Fermi level it is lowest (0.33) at +1.40 eV."]}, "run_times": {"this_property": ["Our DFT code, r²SCAN single point with density of states (10 atoms, 324 k-points, 1,792-point k-mesh for the density of states): 30 s on 16 vCPUs (AMD EPYC)."]}}